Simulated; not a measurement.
{"formula": "BaCu2O2", "space_group": "I4_1/amd", "property": "spin–orbit splittings at the band edges", "method": {"name": "r²SCAN with spin–orbit coupling", "program": "dft", "known_error": "In our tests on 11 semiconductors with no atom heavier than tellurium, r²SCAN's split-off energies were typically 5% under the measured ones (in Carrier and Wei, arXiv:cond-mat/0403409), while its gaps are usually too narrow, and its spin splittings have had only one test against measurement (Sakano et al., arXiv:1205.3005)."}, "notes": ["The bands, and so the gap, were made self-consistent with spin–orbit coupling, with no atom moved.", "The crystal has an inversion, which with time reversal keeps every level twofold, so no band's spins are split.", "The remaining notes are on the crystal's structure and ground state.", "r²SCAN puts Cu's and Ag's filled d levels too high, so such a compound's gap is typically 0.8 to 1.5 eV too narrow, and can close."], "structure": {"origin_choice": 2, "cell": {"a": 5.729, "c": 10.034}, "sites": [["Ba", "4a", 0, 0.75, 0.125], ["Cu", "8d", 0, 0, 0.5], ["O", "8e", 0, 0.25, 0.1372]], "relaxed_in": "r²SCAN", "starting_structure": "a measured one from the Crystallography Open Database"}, "values": {"r²SCAN_gap_without_the_coupling_eV": 1.58, "r²SCAN_gap_with_the_coupling_eV": 1.55, "valence_top_at": "Γ", "conduction_bottom_at": "Γ", "valence_spin_splitting_meV": 0, "valence_spin_splitting_coefficient_α_eV_Å": 0, "conduction_spin_splitting_meV": 0, "conduction_spin_splitting_coefficient_α_eV_Å": 0}, "ground_state": {"method": "r²SCAN", "program": "dft", "energy_above_hull_meV_per_atom": 0, "magnetic_order": "none"}, "notes_on_the_results": {"notes": ["Without the coupling, neither edge is a threefold level that lies clear of the other bands, so no split-off energy is given."]}, "run_times": {"this_property": ["r²SCAN+SOC single point with band energies (10 atoms, 75 k-points, with a search for the band edges): 40 s on 16 vCPUs (AMD EPYC)."]}}